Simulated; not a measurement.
{"formula": "NiCu2Au2", "space_group": "C2/m", "property": "optical response and colour of a metal", "method": {"name": "r²SCAN", "program": "dft", "known_error": "In our tests on 21 metals, its reflectance near 633 nm missed the measured one by 4 percentage points in the median, but by 19 to 28 in copper, TiN and AuAl₂, and in an earlier test by 38 in VN."}, "notes": ["The spectrum is that of independent particles, without local fields or spin–orbit coupling. The free electrons' damping isn't calculated, but taken as 0.1 eV. The transitions between bands are smeared by 0.1 eV, and their lifetimes, which would smooth peaks and dips, are left out.", "A reflectance is a flat surface's at normal incidence, and the colour is that of its mirror reflection in daylight. They and ε are means over polarisations. The film is free-standing and has that mean ε, and the sunlight is AM1.5G. The sphere is far smaller than the wavelength, and a value for a range is a mean over photon energy.", "r²SCAN puts the filled d bands of Cu and Au too high, so any transitions from them begin too low, in a true metal by some tenths of an eV.", "The lowest plasmon is taken as the first energy at which ε₁ rises through zero with an ε₂ under 2, or under 5 if that zero is sharp."], "structure": {"cell": {"a": 8.327, "b": 3.82, "c": 5.897, "beta": 132.88}, "sites": [["Ni", "2a", 0, 0, 0], ["Cu", "4i", 0.1982, 0, 0.591], ["Au", "4i", 0.4083, 0, 0.1987]], "relaxed_in": "r²SCAN", "starting_structure": "a calculated one from the Alexandria database"}, "values": {"unscreened_plasma_energy_of_free_electrons_eV": 6.35, "least_unscreened_plasma_energy_over_polarisations_eV": 6.27, "polarisation_of_plasmon_and_onset": "none, as they are those of the mean ε", "lowest_plasmon_eV": null, "interband_onset_eV": null, "reflectance_percent": {"450 nm": 57, "550 nm": 63, "633 nm": 66, "650 nm": 66}, "permittivity_at_633_nm": {"ε1": -11, "ε2": 19}, "interband_ε2": {"0.5 eV": 29, "0.75 eV": 23, "1 eV": 21, "1.25 eV": 23, "1.5 eV": 27, "2 eV": 18, "3 eV": 9.4, "5 eV": 5.1}, "plasmonic_quality_−ε1/ε2_at_633_nm": 0.56, "colour_CIELAB": {"L*": 83, "a*": 0, "b*": 6, "C*": 6}, "sunlight_absorbed_by_an_opaque_piece_percent": 33, "daylight_through_a_10_nm_film_percent": 26, "width_of_hyperbolic_range_eV": 0.0, "absorption_of_a_small_sphere_in_water_um2_per_um3": {"400 to 700 nm": 20, "700 to 1350 nm": 4.8}, "mean_interband_ε2_from_800_to_2500_nm": 24}, "ground_state": {"method": "r²SCAN", "program": "dft", "energy_above_hull_meV_per_atom": 75, "magnetic_order": "none"}, "notes_on_the_results": {"notes": ["The free electrons' plasma energy is 6.35 eV (6.4 at 20° from c, 6.4 at 23° from a and 6.3 along b). The mean ε₁ first rises through zero at 8.23 eV, but with an ε₂ of 3.1 that is too damped to count as a plasmon. With such a loss a zero counts only if its width is under a fifth of its energy, and this one's width is more than that energy. The mean ε has no plasmon up to 24 eV.", "Up to 8 eV, the mean ε₂ of the transitions between bands has a local peak of 27 at 1.5 eV. It is already over 1 at 0.3 eV, the lowest energy that is looked at, so no onset is given.", "The absorption of a small sphere of it in water has no strong, clear peak between 0.5 and 5 eV, but rises to 82 μm² per μm³ by 5 eV. The sphere's plasmon needs ε₁ near −3.5 and a small ε₂.", "From 6.32 eV to 7.09 eV, ε₁ is negative for one polarisation and positive for another, and that is the widest of several such stretches. But to count as hyperbolic it has to be larger in size than ε₂ in both, and no such range is 0.05 eV wide. Within that stretch it comes nearest at 6.64 eV, where ε is −0.23 + 4.2i nearly perpendicular to the ab plane and 0.20 + 4.3i at 6° from a."]}, "run_times": {"this_property": ["r²SCAN single point with independent-particle optics (5 atoms, 864 k-points, 432-point k-mesh for the optics, 78 bands, k·p interpolation between the k-points): 2.1 min on 4 vCPUs (AMD EPYC)."]}}